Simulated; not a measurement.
{"formula": "Ra2GdMoO6", "space_group": "I4/mmm", "property": "effective masses", "method": {"name": "r²SCAN+U without spin–orbit coupling or phonons, as the bare bands' conductivity masses, averaged over each edge's carriers at 300 K", "program": "The DFT code and BoltzTraP2 26.3.1"}, "notes": ["A carrier's mass is the harmonic mean over directions.", "The distance to the next band is the least at one k-point, among the states within 0.1 eV of the edge.", "The masses are averaged over magnetic domains.", "Spin–orbit coupling on its heavy atoms can change the masses markedly.", "The moments are held in their order, which a real crystal may have lost at 300 K. Another order, even of nearly the same energy, can halve or double a heavy mass.", "These masses can depend strongly on the U, and with the same U two codes differed by a quarter in one of our tests. Real carriers in such a crystal may hop as small polarons, which are left out.", "The remaining notes are on the crystal's structure and ground state.", "Nearly all the compounds of Ra from which the hull is built are copies of like elements' compounds, so a missing competing phase is likelier than usual.", "The gap in r²SCAN+U may be too narrow, but a U on Mo or W can also open a gap in a crystal that is really a metal.", "r²SCAN+U can choose the wrong magnetic order, or give one to a crystal that really has none."], "caution": "Some of these results are doubtful; see the notes after them.", "structure": {"cell": {"a": 6.087, "c": 8.45}, "sites": [["Ra", "4d", 0, 0.5, 0.25], ["Gd", "2a", 0, 0, 0], ["Mo", "2b", 0, 0, 0.5], ["O", "4e", 0, 0, 0.2733], ["O", "8h", 0.2645, 0.2645, 0]], "relaxed_in": "r²SCAN+U (U = 2.7 eV on Mo)", "starting_structure": "a guess, made by putting other elements into another crystal's structure, with its cell estimated from like compounds, by learned potentials and a fit to DFT's volumes"}, "values": {"electron_mass_mₑ": 0.81, "electron_masses_by_direction_mₑ": {"in the ab plane": 1.1, "along c": 0.53}, "electron_density_of_states_mass_mₑ": 1.7, "effective_density_of_conduction_states_at_300_K_per_cm3": 5.7e+19, "distance_to_the_next_conduction_band_of_its_spin_eV": 0.27, "hole_mass_mₑ": 5.0, "hole_masses_by_direction_mₑ": {"in the ab plane": 3.9, "along c": 12}, "hole_density_of_states_mass_mₑ": 9.1, "effective_density_of_valence_states_at_300_K_per_cm3": 6.9e+20, "distance_to_the_next_valence_band_of_its_spin_eV": 1.47}, "ground_state": {"method": "r²SCAN+U", "program": "dft", "energy_above_hull_meV_per_atom": 0, "magnetic_order": "antiferromagnetic"}, "notes_on_the_results": {"notes": ["The magnetic cell is twice as large as the crystal's primitive cell. That folds the bands, so the next band can be the same one, brought from another wavevector.", "The remaining notes are on the crystal's structure and ground state.", "The crystal's relaxation began in space group P-1 with 10 atoms in the primitive cell, and ended within 0.03 Å of the higher symmetry of space group I4/mmm."], "on_the_method": {"known_error": "We have no test on magnets or on bands as narrow as its holes', whose masses depend strongly on the functional and the U, and whose real carriers often hop as small polarons."}}, "run_times": {"this_property": ["r²SCAN+U single point with band energies, 5 runs (20 atoms, 108 k-points, spin-polarised): from 85 s (bands at 265 k-points) to 5.0 min (bands at 320 k-points) on 16 vCPUs, summing to 16 min.", "BoltzTraP2, band interpolation and Boltzmann transport (20 atoms, 6 bands, 621 irreducible k-points): 6 s on 4 vCPUs (Intel Xeon).", "Together these used 4.2 vCPU-hours."]}}